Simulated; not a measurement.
{"material": "amorphous Si₃₆La₃₂Sc₂₂Ta₁₀ oxide", "family": "silicate, aluminate and oxynitride glasses", "design": {"Al": 0, "Mg": 0, "Sr": 0, "La": 32, "Y": 0, "Sc": 22, "Ta": 10, "Ti": 0, "nitrogen": 0}, "nominal_atomic_percent": {"Si": 12.95, "La": 11.51, "Sc": 7.91, "Ta": 3.6, "O": 64.03}, "method": "A learned potential (a NEP fitted to r²SCAN) cooled 16 melts of about 400 atoms from 3594 K at 7 K/ps in LAMMPS. Anions were kept from pairing in the melts, and any percentage of N in the name is of the anions. The densities and neighbours are the potential's, at 300 K, over the 16 that stayed amorphous. The mean coordination counts the anions around a cation, which lie within 3.2 Å of La, 2.75 Å of Sc, 2.1 Å of Si and 2.6 Å of Ta. The neighbours are counted in the same way. The rest are means over small cells, which the potential quenched faster. r²SCAN in the DFT code relaxed the atoms without spin, in a cell whose volume the potential had set, and HSE06 was run on the result. A gap lies between a cell's highest filled and lowest empty levels at Γ, so tail and defect states count. The formation energy is from the elements' crystals and O₂ and N₂ molecules, with no correction. The quench is many orders of magnitude faster than any real melt's, and the glass has no hydrogen or pores, so a deposited film may be denser or lighter. This composition may crystallise or unmix when it is really melted.", "check_against_measurements": {"summary": "This method's density was compared with 56 measurements on bulk silicate, aluminate and oxynitride glasses, of which 23 were new after the potential's last refit. It was 4% low on average and 11% low at worst, in the only glass with Ta, and a change between two glasses was off by 3.7% (root mean square). Only one glass had Ti, and every one with nitrogen also had Mg, Sr, Sc, Y or La. The number density is the same quantity over the known mean mass, so it has the same errors. No deposited film was compared, and nor was any gap, formation energy or coordination number.", "properties": {"density": {"bar": "met", "least_change_taken_as_resolved": "8%"}, "number density": {"bar": "met", "least_change_taken_as_resolved": "8%"}}}, "density_g_per_cm3": {"mean": 4.739, "standard_error": 0.011}, "atoms_per_nm3": {"mean": 71.455, "standard_error": 0.146}, "mean_coordination": {"mean": 5.701, "standard_error": 0.01}, "formation_energy_ev_per_atom": {"mean": -3.382, "standard_error": 0.005}, "r2scan_gap_ev": {"mean": 4.32, "standard_error": 0.063}, "hse06_gap_ev": {"mean": 5.592, "standard_error": 0.051}, "each_glass_density_g_per_cm3": [4.728, 4.67, 4.715, 4.801, 4.789, 4.683, 4.749, 4.685, 4.735, 4.773, 4.679, 4.725, 4.736, 4.805, 4.741, 4.802], "neighbours": {"La": {"O": {"number": 7.531, "distance_angstrom": 2.583}}, "Sc": {"O": {"number": 5.798, "distance_angstrom": 2.151}}, "Si": {"O": {"number": 4.002, "distance_angstrom": 1.637}}, "Ta": {"O": {"number": 5.748, "distance_angstrom": 2.002}}}, "small_cells": {"asked": 6, "relaxed": 6, "with_hse06": 6, "whose_relaxation_ended_early": 0, "with_crystalline_order": 0}, "run_times": ["a learned potential's quench at 7 K/ps in LAMMPS, 4 melts to a run, 4 runs (400 to 401 atoms): 3,427 to 4,144 s each on 4 vCPUs (AMD EPYC).", "a learned potential's quench of 6 small cells in LAMMPS (78 atoms): 211 s on 4 vCPUs (AMD EPYC).", "r²SCAN relaxation, 6 runs (78 to 80 atoms): 45 to 288 s each on 16 vCPUs (AMD EPYC, Intel Xeon).", "r²SCAN single point, 6 runs (78 to 80 atoms): 8 to 17 s each on 16 vCPUs (Intel Xeon).", "HSE06 single point, 6 runs (78 to 80 atoms): 16 to 48 s each on 16 vCPUs (AMD EPYC, Intel Xeon)."]}